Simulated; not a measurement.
{"formula": "MnN2Se2", "space_group": "C2/m", "property": "shifts of the vibrations at Γ with pressure", "method": {"name": "harmonic modes at Γ, from force constants by displacements in r²SCAN+rVV10, in cells with 2% less and more volume, with the shape and atoms relaxed, in the same magnetic order", "program": "The DFT code, with our own scripts for the modes and their slopes", "known_error": "In our only test on a metal, Sb, the slope was nearly twice the measured one, while in 14 insulators without moments, half of 62 measured slopes, all under 10 cm⁻¹ per GPa, were met within 0.4."}, "notes": ["A Grüneisen parameter is −d ln ν/d ln V, and a slope is that times the frequency over the bulk modulus, both at zero pressure and 0 K.", "Under 50 cm⁻¹ neither a Grüneisen parameter nor a slope counts as a value, since a small error in the forces can change them much.", "In our tests, two codes' Grüneisen parameters differed by up to 0.15 for lines above 170 cm⁻¹, and mostly by up to 0.4 for those from 90 to 150, and none under 90 was compared. For a line near 90 cm⁻¹ that pressure softens fast, they were −5.9 and −4.4.", "In our tests on 20 non-magnetic metals in r²SCAN, 1.5 times the k-points along each axis changed the highest line's Grüneisen parameter by 3% or less in 18, and by 10 and 14% in the other two.", "The cell's angles change too, so the axes' changes needn't add up to the volume's.", "The k-points can move a metal's low modes far: in our tests a denser mesh raised one by half in one metal, and made a large imaginary one real in another.", "The remaining notes are on the crystal's structure and ground state.", "r²SCAN+rVV10 can give a metal moments that are too large, or that the real one lacks, and can choose the wrong order."], "caution": "Some of these results are doubtful; see the notes after them.", "values": {"highest_mode_slope_cm-1_per_GPa": -4.6, "highest_mode_gruneisen_parameter": -0.02, "least_gruneisen_parameter_of_modes_from_50_cm-1": null, "modes": [{"frequency_cm-1": 38, "symmetry": "Bu", "allowed_in": "infrared", "gruneisen_parameter": null, "slope_cm-1_per_GPa": null, "kinetic_energy_and_motion": "N 88%; shifts N₂ groups"}, {"frequency_cm-1": 42, "symmetry": "Au", "allowed_in": "infrared", "gruneisen_parameter": null, "slope_cm-1_per_GPa": null, "kinetic_energy_and_motion": "N 88%; shifts N₂ groups"}, {"frequency_cm-1": 75, "symmetry": "Bu", "allowed_in": "infrared", "gruneisen_parameter": 6.0, "slope_cm-1_per_GPa": 36.6, "kinetic_energy_and_motion": "N 88%; shifts N₂ groups"}, {"frequency_cm-1": 78, "symmetry": "Bg", "allowed_in": "Raman", "gruneisen_parameter": 4.6, "slope_cm-1_per_GPa": 29.2, "kinetic_energy_and_motion": "N 100%; turns N₂ groups"}, {"frequency_cm-1": 124, "symmetry": "Ag", "allowed_in": "Raman", "gruneisen_parameter": null, "slope_cm-1_per_GPa": null, "kinetic_energy_and_motion": "N 99%; turns N₂ groups"}, {"frequency_cm-1": 149, "symmetry": "Ag", "allowed_in": "Raman", "gruneisen_parameter": 0.1, "slope_cm-1_per_GPa": 1.9, "kinetic_energy_and_motion": "Se 100%"}, {"frequency_cm-1": 149, "symmetry": "Bg", "allowed_in": "Raman", "gruneisen_parameter": 0.1, "slope_cm-1_per_GPa": 1.8, "kinetic_energy_and_motion": "Se 100%"}, {"frequency_cm-1": 183, "symmetry": "Ag", "allowed_in": "Raman", "gruneisen_parameter": 0.2, "slope_cm-1_per_GPa": 3.0, "kinetic_energy_and_motion": "Se 99%"}, {"frequency_cm-1": 240, "symmetry": "Bu", "allowed_in": "infrared", "gruneisen_parameter": 0.18, "slope_cm-1_per_GPa": 3.5, "kinetic_energy_and_motion": "Mn 74%, Se 26%; stretches Mn–Se"}, {"frequency_cm-1": 240, "symmetry": "Au", "allowed_in": "infrared", "gruneisen_parameter": 0.16, "slope_cm-1_per_GPa": 3.2, "kinetic_energy_and_motion": "Mn 74%, Se 26%; stretches Mn–Se"}, {"frequency_cm-1": 307, "symmetry": "Bu", "allowed_in": "infrared", "gruneisen_parameter": 0.24, "slope_cm-1_per_GPa": 6.0, "kinetic_energy_and_motion": "Mn 74%, Se 26%; stretches Mn–Se"}, {"frequency_cm-1": 2398, "symmetry": "Ag", "allowed_in": "Raman", "gruneisen_parameter": -0.02, "slope_cm-1_per_GPa": -4.6, "kinetic_energy_and_motion": "N 100%; stretches N–N"}], "bulk_modulus_GPa": 12, "percent_change_of_axes_for_1_percent_of_volume": {"a": 0.09, "b": 0.11, "c": 0.77}}, "structure": {"cell": {"a": 6.145, "b": 3.536, "c": 9.747, "beta": 83.57}, "sites": [["Mn", "2a", 0, 0, 0], ["N", "4i", 0.0469, 0, 0.5445], ["Se", "4i", 0.3585, 0, 0.8559]], "relaxed_in": "r²SCAN+rVV10", "starting_structure": "a calculated one from the Alexandria database"}, "ground_state": {"method": "r²SCAN+rVV10", "program": "dft", "energy_above_hull_meV_per_atom": 20, "magnetic_order": "ferromagnetic", "kind_of_order_is_decided_in_this_method": false}, "notes_on_the_results": {"notes": ["The line at 124 cm⁻¹ moves too unevenly on the two sides to have a single slope. Squeezing and stretching give Grüneisen parameters of 10.86 and −4.24. Any other figure for such a line is the mean of the two sides', and counts as no value.", "If it's really a metal, free electrons largely hide the infrared lines.", "In its harmonic spectrum, by frozen waves, a mode at Γ or on the zone's boundary is too soft, beside the calculation's noise, to be sure of its frequency or that it's real.", "The remaining notes are on the crystal's structure and ground state.", "The crystal's relaxation moved far from the starting structure.", "The magnetic order is undecided, since the lowest states are too close to rank with confidence.", "The ground state's bands, in r²SCAN+rVV10, touch or overlap only slightly, and that functional can close a real gap."]}, "run_times": {"this_property": ["r²SCAN+rVV10 relaxation in a fixed cell, 9 runs (5 atoms, 784 k-points, spin-polarised): from 16 s (1 step) to 45 s (6 steps) on 16 vCPUs (AMD EPYC), summing to 3.7 min.", "r²SCAN+rVV10 finite-difference Γ-point phonons with their ground state, 3 runs (5 atoms, 784 k-points, spin-polarised): 2.9 to 20 min each on 16 vCPUs, summing to 26 min.", "Together these used 7.9 vCPU-hours."]}}